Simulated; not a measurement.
{"formula": "BaAg2MgV2O8", "space_group": "P-3", "property": "shifts of the vibrations at Γ with pressure", "method": {"name": "harmonic modes at Γ, from force constants by perturbation theory in r²SCAN, in cells with 2% less and more volume, with the shape and atoms relaxed", "program": "The DFT code, with our own scripts for the modes and their slopes", "known_error": "In our tests on 14 insulators without moments, half of 62 measured slopes, all under 10 cm⁻¹ per GPa, were met within 0.4, and nine in ten within 1.1."}, "notes": ["A Grüneisen parameter is −d ln ν/d ln V, and a slope is that times the frequency over the bulk modulus, both at zero pressure and 0 K.", "In our tests, two codes' Grüneisen parameters differed by up to 0.15 for lines above 170 cm⁻¹, and mostly by up to 0.4 for those from 90 to 150, and none under 90 was compared. For a line near 90 cm⁻¹ that pressure softens fast, they were −5.9 and −4.4.", "Polar modes are taken at their transverse frequencies.", "The remaining notes are on the crystal's structure and ground state.", "r²SCAN puts Cu's and Ag's filled d levels too high, so such a compound's gap is typically 0.8 to 1.5 eV too narrow, and can close."], "caution": "Some of these results are doubtful; see the notes after them.", "values": {"highest_mode_slope_cm-1_per_GPa": 3.0, "highest_mode_gruneisen_parameter": 0.32, "least_gruneisen_parameter_of_modes_from_50_cm-1": 0.32, "modes": [{"frequency_cm-1": 51, "symmetry": "Eu", "allowed_in": "infrared", "gruneisen_parameter": 5.0, "slope_cm-1_per_GPa": 2.8, "kinetic_energy_and_motion": "Ba 60%, O 31%"}, {"frequency_cm-1": 66, "symmetry": "Ag", "allowed_in": "Raman", "gruneisen_parameter": 2.4, "slope_cm-1_per_GPa": 1.7, "kinetic_energy_and_motion": "Ag 96%"}, {"frequency_cm-1": 68, "symmetry": "Eg", "allowed_in": "Raman", "gruneisen_parameter": 2.1, "slope_cm-1_per_GPa": 1.6, "kinetic_energy_and_motion": "Ag 71%, O 21%"}, {"frequency_cm-1": 85, "symmetry": "Au", "allowed_in": "infrared", "gruneisen_parameter": 3.8, "slope_cm-1_per_GPa": 3.5, "kinetic_energy_and_motion": "Ag 62%, Ba 25%"}, {"frequency_cm-1": 100, "symmetry": "Eu", "allowed_in": "infrared", "gruneisen_parameter": 1.1, "slope_cm-1_per_GPa": 1.2, "kinetic_energy_and_motion": "Ag 47%, O 33%"}, {"frequency_cm-1": 132, "symmetry": "Au", "allowed_in": "infrared", "gruneisen_parameter": 4.2, "slope_cm-1_per_GPa": 6.2, "kinetic_energy_and_motion": "Ba 50%, O 29%, V 17%"}, {"frequency_cm-1": 136, "symmetry": "Eg", "allowed_in": "Raman", "gruneisen_parameter": 2.0, "slope_cm-1_per_GPa": 3.0, "kinetic_energy_and_motion": "O 65%, Ag 24%"}, {"frequency_cm-1": 155, "symmetry": "Eu", "allowed_in": "infrared", "gruneisen_parameter": 2.2, "slope_cm-1_per_GPa": 3.9, "kinetic_energy_and_motion": "O 67%"}, {"frequency_cm-1": 169, "symmetry": "Eg", "allowed_in": "Raman", "gruneisen_parameter": 1.8, "slope_cm-1_per_GPa": 3.3, "kinetic_energy_and_motion": "O 69%, V 28%; shifts VO₄ groups"}, {"frequency_cm-1": 181, "symmetry": "Ag", "allowed_in": "Raman", "gruneisen_parameter": 1.75, "slope_cm-1_per_GPa": 3.5, "kinetic_energy_and_motion": "O 51%, V 45%; shifts VO₄ groups"}, {"frequency_cm-1": 268, "symmetry": "Au", "allowed_in": "infrared", "gruneisen_parameter": 0.92, "slope_cm-1_per_GPa": 2.7, "kinetic_energy_and_motion": "O 96%; turns VO₄ groups"}, {"frequency_cm-1": 270, "symmetry": "Ag", "allowed_in": "Raman", "gruneisen_parameter": 1.16, "slope_cm-1_per_GPa": 3.5, "kinetic_energy_and_motion": "O 90%; turns VO₄ groups"}, {"frequency_cm-1": 283, "symmetry": "Eu", "allowed_in": "infrared", "gruneisen_parameter": 1.03, "slope_cm-1_per_GPa": 3.2, "kinetic_energy_and_motion": "Mg 64%, O 35%"}, {"frequency_cm-1": 323, "symmetry": "Au", "allowed_in": "infrared", "gruneisen_parameter": 1.22, "slope_cm-1_per_GPa": 4.3, "kinetic_energy_and_motion": "Mg 43%, O 32%, V 25%"}, {"frequency_cm-1": 349, "symmetry": "Eu", "allowed_in": "infrared", "gruneisen_parameter": 0.78, "slope_cm-1_per_GPa": 3.0, "kinetic_energy_and_motion": "O 74%, Mg 16%; bends VO₄ groups"}, {"frequency_cm-1": 357, "symmetry": "Eg", "allowed_in": "Raman", "gruneisen_parameter": 0.46, "slope_cm-1_per_GPa": 1.8, "kinetic_energy_and_motion": "O 91%; bends VO₄ groups"}, {"frequency_cm-1": 368, "symmetry": "Ag", "allowed_in": "Raman", "gruneisen_parameter": 0.62, "slope_cm-1_per_GPa": 2.5, "kinetic_energy_and_motion": "O 89%; bends VO₄ groups"}, {"frequency_cm-1": 397, "symmetry": "Eg", "allowed_in": "Raman", "gruneisen_parameter": 0.6, "slope_cm-1_per_GPa": 2.6, "kinetic_energy_and_motion": "O 87%; bends VO₄ groups"}, {"frequency_cm-1": 397, "symmetry": "Au", "allowed_in": "infrared", "gruneisen_parameter": 0.95, "slope_cm-1_per_GPa": 4.2, "kinetic_energy_and_motion": "O 46%, Mg 46%; stretches Mg–O"}, {"frequency_cm-1": 409, "symmetry": "Eu", "allowed_in": "infrared", "gruneisen_parameter": 0.98, "slope_cm-1_per_GPa": 4.4, "kinetic_energy_and_motion": "O 71%, V 18%; bends VO₄ groups"}, {"frequency_cm-1": 763, "symmetry": "Eg", "allowed_in": "Raman", "gruneisen_parameter": 0.67, "slope_cm-1_per_GPa": 5.6, "kinetic_energy_and_motion": "O 66%, V 34%; stretches V–O antisymmetrically"}, {"frequency_cm-1": 782, "symmetry": "Eu", "allowed_in": "infrared", "gruneisen_parameter": 0.66, "slope_cm-1_per_GPa": 5.6, "kinetic_energy_and_motion": "O 68%, V 32%; stretches V–O antisymmetrically"}, {"frequency_cm-1": 822, "symmetry": "Au", "allowed_in": "infrared", "gruneisen_parameter": 0.61, "slope_cm-1_per_GPa": 5.5, "kinetic_energy_and_motion": "O 84%, V 16%; stretches V–O"}, {"frequency_cm-1": 854, "symmetry": "Ag", "allowed_in": "Raman", "gruneisen_parameter": 0.58, "slope_cm-1_per_GPa": 5.5, "kinetic_energy_and_motion": "O 96%; stretches V–O"}, {"frequency_cm-1": 875, "symmetry": "Au", "allowed_in": "infrared", "gruneisen_parameter": 0.34, "slope_cm-1_per_GPa": 3.3, "kinetic_energy_and_motion": "O 86%; stretches V–O"}, {"frequency_cm-1": 877, "symmetry": "Ag", "allowed_in": "Raman", "gruneisen_parameter": 0.32, "slope_cm-1_per_GPa": 3.0, "kinetic_energy_and_motion": "O 72%, V 28%; stretches V–O antisymmetrically"}], "bulk_modulus_GPa": 91, "percent_change_of_axes_for_1_percent_of_volume": {"a": 0.25, "c": 0.5}}, "structure": {"cell": {"a": 5.509, "c": 7.215}, "sites": [["Ag", "2d", "1/3", "2/3", 0.3175], ["Ba", "1a", 0, 0, 0], ["Mg", "1b", 0, 0, 0.5], ["V", "2d", "1/3", "2/3", 0.7489], ["O", "2d", "1/3", "2/3", 0.9815], ["O", "6g", 0.0897, 0.3331, 0.6757]], "relaxed_in": "r²SCAN", "starting_structure": "a calculated one from the Materials Cloud three-dimensional crystals database, as copied in the data set Massive Atomic Diversity"}, "ground_state": {"method": "r²SCAN", "program": "dft", "energy_above_hull_meV_per_atom": 0, "magnetic_order": "none"}, "notes_on_the_results": {"notes": ["Its harmonic spectrum, by frozen waves, leaves it unsettled whether any mode is imaginary. The lowest came out at 8i cm⁻¹ at A."]}, "run_times": {"this_property": ["r²SCAN relaxation in a fixed cell, 5 runs (14 atoms, 192 k-points): from 7 s (1 step) to 16 s (6 steps) on 16 vCPUs (AMD EPYC), summing to 60 s.", "r²SCAN DFPT Γ-point phonons with their ground state, 3 runs (14 atoms, 4×4×4 k-mesh): 21 to 24 s each on 16 vCPUs (AMD EPYC), summing to 67 s.", "Together these used 34 vCPU-minutes."]}}